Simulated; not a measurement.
{"formula": "AgVO3", "space_group": "C2/c", "property": "effective masses", "method": {"name": "r²SCAN without spin–orbit coupling or phonons, as the bare bands' conductivity masses, averaged over each edge's carriers at 300 K", "program": "The DFT code and BoltzTraP2 26.3.1", "known_error": "In our tests against HSE06 with spin–orbit coupling, r²SCAN's mean masses were 8% off for the electrons of 12 semiconductors and 13% off for the holes of nine, which were mostly too light."}, "notes": ["A carrier's mass is the harmonic mean over directions.", "The distance to the next band is the least at one k-point, among the states within 0.1 eV of the edge.", "Coordinates of k are in the reciprocal axes of the conventional cell.", "The remaining notes are on the crystal's structure and ground state.", "r²SCAN puts Cu's and Ag's filled d levels too high, so such a compound's gap is typically 0.8 to 1.5 eV too narrow, and can close."], "caution": "The crystal's structure or ground state is in some doubt; see the notes after the results.", "structure": {"cell": {"a": 10.722, "b": 9.977, "c": 5.771, "beta": 110.77}, "sites": [["Ag", "4e", 0, 0.0881, 0.25], ["Ag", "4e", 0, 0.759, 0.25], ["V", "8f", 0.1849, 0.4167, 0.2339], ["O", "8f", 0.1305, 0.2628, 0.1414], ["O", "8f", 0.1492, 0.0815, 0.6573], ["O", "8f", 0.1313, 0.4674, 0.48]], "relaxed_in": "r²SCAN", "starting_structure": "a measured one from the Crystallography Open Database"}, "values": {"electron_mass_mₑ": 2.7, "electron_masses_by_direction_mₑ": {"at 7° from the normal to the ab plane": 1.6, "along b": 3.4, "at 7° from a": 4.7}, "electron_density_of_states_mass_mₑ": 4.3, "effective_density_of_conduction_states_at_300_K_per_cm3": 2.3e+20, "conduction_bottom_at": "near k = (1.13, 0, −0.32)", "distance_to_the_next_conduction_band_eV": 0.03, "hole_mass_mₑ": 2.2, "hole_masses_by_direction_mₑ": {"at 34° from the normal to the ab plane": 1.2, "at 34° from a": 3.7, "along b": 4.4}, "hole_density_of_states_mass_mₑ": 2.3, "effective_density_of_valence_states_at_300_K_per_cm3": 8.8e+19, "valence_top_at": "Γ", "distance_to_the_next_valence_band_eV": 0.2}, "ground_state": {"method": "r²SCAN", "program": "dft", "energy_above_hull_meV_per_atom": 5, "magnetic_order": "none"}, "notes_on_the_results": {"notes": ["The remaining notes are on the crystal's structure and ground state.", "The crystal's relaxation moved far from the starting structure.", "The crystal lies 5 meV per atom above another structure of this formula, one from the Materials Project in space group Cm."]}, "run_times": {"this_property": ["r²SCAN single point with band energies, 6 runs (20 atoms, 36 k-points): from 5 s (bands at 50 k-points) to 74 s (bands at 320 k-points) on 16 vCPUs, summing to 2.8 min.", "r²SCAN single point with band energies (20 atoms, 36 k-points, bands at 1 k-point): 10 s on 4 vCPUs (AMD EPYC).", "BoltzTraP2, band interpolation and Boltzmann transport (20 atoms, 9 bands, 611 irreducible k-points): 25 s on 4 vCPUs (Intel Xeon).", "Together these used 47 vCPU-minutes."]}}